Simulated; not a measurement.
{"formula": "ScFeC2", "space_group": "P4/nmm", "property": "optical response and colour of a metal", "method": {"name": "r²SCAN", "program": "dft", "known_error": "In our tests on 21 metals, its reflectance near 633 nm missed the measured one by 4 percentage points in the median, but by 19 to 28 in copper, TiN and AuAl₂, and in an earlier test by 38 in VN."}, "notes": ["The spectrum is that of independent particles, without local fields or spin–orbit coupling. The free electrons' damping isn't calculated, but taken as 0.1 eV. The transitions between bands are smeared by 0.1 eV, and their lifetimes, which would smooth peaks and dips, are left out.", "A reflectance is a flat surface's at normal incidence, and the colour is that of its mirror reflection in daylight. They and ε are means over polarisations. The film is free-standing and has that mean ε, and the sunlight is AM1.5G. The sphere is far smaller than the wavelength, and a value for a range is a mean over photon energy.", "These are the figures of the magnetic order that is given, and can change much with that order. The plasma energy and colour can be far off if the moments are false.", "The lowest plasmon is taken as the first energy at which ε₁ rises through zero with an ε₂ under 2, or under 5 if that zero is sharp. The strongest peak of energy loss can lie far higher. Over 8 eV ε₁ often grazes zero, so the plasmon can be many eV wide, and another zero could have counted. Its energy hasn't been tested against measurement.", "The remaining notes are on the crystal's structure and ground state.", "r²SCAN puts the magnetic metals Cr, Fe and Co too low in energy beside many of their compounds, so one that has been made can seem unstable, most of all where that element is among its competing phases.", "r²SCAN can give a metal moments that are too large, or that the real one lacks, and can choose the wrong order."], "caution": "The crystal's structure or ground state is in some doubt; see the notes after the results.", "structure": {"origin_choice": 2, "cell": {"a": 3.328, "c": 7.491}, "sites": [["Sc", "2c", 0.25, 0.25, 0.3484], ["Fe", "2a", 0.75, 0.25, 0], ["C", "2c", 0.25, 0.25, 0.6421], ["C", "2c", 0.25, 0.25, 0.8266]], "relaxed_in": "r²SCAN", "starting_structure": "a calculated one from the Materials Project"}, "values": {"unscreened_plasma_energy_of_free_electrons_eV": 2.99, "least_unscreened_plasma_energy_over_polarisations_eV": 1.68, "polarisation_of_plasmon_and_onset": "across c", "lowest_plasmon_eV": 14.49, "interband_onset_eV": null, "reflectance_percent": {"450 nm": 43, "550 nm": 50, "633 nm": 50, "650 nm": 50}, "permittivity_at_633_nm": {"ε1": 2.8, "ε2": 19}, "interband_ε2": {"0.5 eV": 30, "0.75 eV": 21, "1 eV": 27, "1.25 eV": 32, "1.5 eV": 25, "2 eV": 18, "3 eV": 12, "5 eV": 7.0}, "colour_CIELAB": {"L*": 76, "a*": -2, "b*": 6, "C*": 6}, "sunlight_absorbed_by_an_opaque_piece_percent": 48, "daylight_through_a_10_nm_film_percent": 26, "width_of_hyperbolic_range_eV": 0.12, "absorption_of_a_small_sphere_in_water_um2_per_um3": {"400 to 700 nm": 15, "700 to 1350 nm": 5.5}, "mean_interband_ε2_from_800_to_2500_nm": 27}, "ground_state": {"method": "r²SCAN", "program": "dft", "energy_above_hull_meV_per_atom": 39, "magnetic_order": "antiferromagnetic"}, "notes_on_the_results": {"notes": ["The DFT code found the electrons' ground state again for the spectrum, with its own PAW datasets, at the structure that an earlier build had relaxed. The spectrum's ε₁ includes, at each photon energy, the part from the empty bands above those that are summed, and from the atoms' cores where their datasets allow that.", "The free electrons' plasma energy is 2.99 eV (3.5 across c and 1.7 along c). The plasmon is given for light polarised across c, where the crystal conducts best. That polarisation's ε₁ first rises through zero at 0.87 eV, but with an ε₂ of 15 that is too damped to count as a plasmon. The lowest zero that is sharp, or has little loss, is the plasmon at 14.49 eV.", "Up to 8 eV, the mean ε₂ of the transitions between bands has a local peak of 33 at 1.3 eV. For light polarised across c, the ε₂ of the transitions between bands is already over 1 at 0.3 eV, the lowest energy that is looked at, so no onset is given. A clear window, in which it stays under 1 just above the plasmon, is looked for only where the plasmon lies under 5 eV.", "At 633 nm, depending on the polarisation, it reflects 48% across c and 54% along c, a contrast of 6 points.", "The absorption of a small sphere of it in water has no strong, clear peak between 0.5 and 5 eV, but rises to 63 μm² per μm³ by 5 eV. The sphere's plasmon needs ε₁ near −3.5 and a small ε₂.", "From 0.44 eV to 0.56 eV the crystal is hyperbolic: ε₁ is negative for one polarisation and positive for another, and in both larger in size than ε₂. The loss matters least at 0.48 eV, where ε is −43 + 40i across c and 37 + 35i along c. Its lower end is set by the positive ε₁, and just beyond it ε is 37 + 37i along c. Its upper end is set by the negative ε₁, and just beyond it ε is −28 + 28i across c.", "The remaining notes are on the crystal's structure and ground state.", "Learned potentials relaxed some other structures of this formula and put them higher, and DFT didn't calculate them, so one may still be lower."]}, "run_times": {"this_property": ["r²SCAN single point with independent-particle optics (16 atoms, 512 k-points, 97 empty bands, k·p interpolation between 128 of the k-points, spin-polarised): 2.2 min on 16 vCPUs (Intel Xeon)."]}}